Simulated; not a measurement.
{"formula": "Sr2SnS4", "space_group": "Ama2", "property": "point defect", "of": {"defect": "interstitial S"}, "method": {"name": "r²SCAN+rVV10 supercell at one k-point, searched from several starting structures in PBEsol, corrected for its size, and set against HSE06's band edges", "program": "VASP 6.6.1, with our DFT code for the band edges and the permittivity, and pydefect 0.10.1 for the correction"}, "notes": ["Charges from +6 to −2 were calculated, in a supercell of 56 atoms whose images lie 12.3 Å apart. There, at one mean-value k-point, away from Γ, VASP relaxed 29 defect structures with PBEsol, and then, with r²SCAN+rVV10, the best at each charge that the defect held. A relaxation stops, often at its first step in the second functional, once it is predicted to gain under 4 meV more in the first or 8 meV in the second, and that gain is counted. One that runs out of steps may have up to 50 meV left. The size correction (after Kumagai and Oba) uses a static permittivity of 10.5 to 11.2 by axis.", "Each charge's spin was chosen at a k-point that splits degenerate levels, and in PBEsol unless another came close there, so a higher one may be the true one. Only its likeliest places were calculated, so a lower one may have been missed. Only the nearest neighbours are listed, so longer bonds may be left out.", "The remaining notes are on the crystal's structure and ground state.", "The gap in r²SCAN+rVV10 is typically 20 to 30% too narrow, by our tests."], "caution": "Some of these results are doubtful; see the notes after them.", "structure": {"cell": {"a": 9.981, "b": 10.312, "c": 7.269}, "sites": [["Sr", "4a", 0, 0, 0], ["Sr", "4b", 0.25, 0.1912, 0.4607], ["Sn", "4b", 0.25, 0.2773, 0.9725], ["S", "4b", 0.25, 0.0701, 0.8145], ["S", "4b", 0.25, 0.4396, 0.7378], ["S", "8c", 0.0546, 0.2742, 0.1646]], "relaxed_in": "r²SCAN+rVV10", "starting_structure": "a measured one from the Crystallography Open Database"}, "values": {"stable_charges": null, "transition_levels": null, "formation_energy_with_fermi_level_at_valence_band_top_eV": null, "formation_energy_with_fermi_level_in_mid_gap_eV": null}, "ground_state": {"method": "r²SCAN+rVV10", "program": "our DFT code", "energy_above_hull_meV_per_atom": 20, "magnetic_order": "none"}, "notes_on_the_results": {"notes": ["The band edges are HSE06's, by our DFT code, 3.6 eV apart. Aligned by the mean electrostatic potential, HSE06's valence-band top lies 0.39 eV below r²SCAN+rVV10's, and its conduction-band bottom 0.17 eV above r²SCAN+rVV10's, whose gap is 3.05 eV with the supercell's settings. These values leave out spin–orbit coupling, which narrows the ground state's gap by 0.02 eV. Unless it is said below, a deep level stays put while those edges move, so its depth changes by that edge's shift.", "The defect's levels aren't settled, since at a charge of +6 the whole cell rearranged. Started from the same rearrangement, the perfect supercell gains nothing that matters in PBEsol, so the rearrangement is the defect's own, and reaches too far for this cell.", "The study goes on without counting those runs of the defect, so none of the numbers below is settled. That leaves no calculated state at a charge of +6, though one there may be stable. It may lie far lower, so any formation energy below may be far too high, and any charge beyond those that were calculated is a guess. As the Fermi level rises through the gap, the defect's charge goes from +2 to +1, then 0, then −2. (+2/+1) lies 0.92 eV above the valence-band top and 2.69 eV below the conduction-band bottom. (+1/0) lies 0.93 eV above the valence-band top and 2.68 eV below the conduction-band bottom. (0/−2) lies 2.21 eV above the valence-band top and 1.40 eV below the conduction-band bottom. It takes more than one electron at once (negative U), and there the charge −1 lies 0.37 eV higher.", "At a charge of −2, it has 1 Sn at 2.49 Å and 3 Sr at 2.97 to 3.02 Å, and one S atom has moved 0.8 Å away from it. At a charge of 0, it has 1 S at 2.07 Å. At a charge of +1, with one unpaired electron and 83% of the atoms' spin on two S, it has 1 S at 2.06 Å. At a charge of +2, it has 2 S at 2.12 to 2.19 Å.", "Formation energy, not settled: 1.13 eV with the Fermi level in mid-gap (−0.71 eV at the valence-band top and −1.66 eV at the conduction-band bottom), under the conditions of growth that favour the defect most, with a chemical potential, counted from the element at 0 K, of −0.29 eV for S, in equilibrium with solid SrS from the Materials Project, solid SrSnS₃ from the Materials Project and solid Sr₂SnS₅ (structure by analogy). Under the conditions that favour it least, it costs 0.36 eV more. Where the energy is below zero, the defect would form until it had moved the Fermi level. These energies put the crystal 20 meV per atom above its competing phases of other formulas, which is within the functional's error, so it is taken as level with them, which narrows the chemical potentials' range or fixes them.", "At a charge of −2 the defect can capture a hole from the valence-band top, which frees 1.84 eV. Its luminescence isn't settled, since its levels aren't, so these numbers are only for information. The atoms then move, by 7.0 amu^½ Å in mass-weighted distance, and give 0.77 eV to phonons, so the emission peaks at 1.07 eV. Of that relaxation, 0.17 eV is the correction for the cell's size, mostly for the ions' polarisation beyond it. The motion and its forces are only those within the cell. By the forces that set off that motion, the phonons' mean energy is 17 meV, and so the Huang–Rhys factor is 47. That makes the band 0.27 eV wide at half its height in the cold, and 0.48 eV at 300 K. The two states' parabolas cross 0.37 eV up, which is the classical barrier to capture without light. Any error in HSE06's gap passes into these energies. This capture is at the level (−1/−2), 1.84 eV above the valence-band top and 1.77 eV below the conduction-band bottom. That isn't among the levels above, since the state at a charge of −1 misses being stable by 0.37 eV where it comes nearest. In that state, with one unpaired electron and 88% of the atoms' spin on two S, it has 1 Sn at 2.51 Å, 1 S at 2.74 Å and 3 Sr at 3.07 to 3.30 Å.", "At a charge of +6 at least one starting structure didn't settle, or rearranged the whole cell, and is left out.", "These further numbers aren't settled. A state at a charge of +6 isn't counted, since the whole cell rearranged. If it is counted, then by r²SCAN+rVV10's own states, at +6, +5, +4, +3, +2, +1, 0, −1 and −2, the uncounted state at a charge of +6 misses being stable by 0.65 eV."], "on_the_method": {"known_error": "This sort of defect wasn't checked systematically, but donors' levels deeper than 0.1 eV were 0.4 eV from measured ones on average, and anion vacancies' 0.6 eV; formation energies were 0.5 eV off for Schottky and Frenkel pairs, nearly all in halides, and a like calculation of neutral oxygen vacancies was 0.8 eV off."}}, "run_times": {"this_property": ["Our DFT code, r²SCAN single point, 2 runs (14 atoms): 14 s (32 k-points) and 26 s (108 k-points) on 4 vCPUs (AMD EPYC).", "Our DFT code, r²SCAN single point with band energies (14 atoms, 32 k-points, bands at 55 k-points): 16 s on 16 vCPUs (AMD EPYC).", "Our DFT code, r²SCAN single point with band energies (14 atoms, 32 k-points, bands at 15 k-points): 21 s on 4 vCPUs (AMD EPYC).", "Our DFT code, HSE06 single point with band energies (14 atoms, 18 k-points, bands at 2 k-points): 54 s on 16 vCPUs (AMD EPYC).", "Our DFT code, r²SCAN single point with band energies (14 atoms, 63 k-points, bands at 4 k-points): 15 s on 4 vCPUs (AMD EPYC).", "Our DFT code, r²SCAN DFPT Γ-point phonons, permittivity and Born charges with their ground state (14 atoms, 32 k-points, further k-points of its own for the field's response): 35 s on 16 vCPUs (AMD EPYC).", "pydefect, finite-size charge corrections, 34 runs: 2 to 3 s each on 4 vCPUs (AMD EPYC), summing to 73 s.", "Its runs, timed or not, include those on the perfect crystal, and any on an element, but not those behind its hull of competing phases."]}}